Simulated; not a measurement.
{"formula": "Ba2SrPbSe4", "space_group": "P2/m", "property": "Bader charges", "method": {"name": "r²SCAN+rVV10, with Bader's analysis of the density", "program": "our DFT code", "known_error": "In our tests on over 100 crystals, our DFT code's and VASP's mean charges of an element differed by 0.01 e in the median, and by about 0.3 e at most, in perchlorates, where our DFT code's match a calculation with all the electrons."}, "notes": ["Sites are numbered by element in the order of the structure's list, and are given only where an element's atoms differ by 0.05 e or more.", "A Bader charge is not an oxidation state: in a salt it's usually smaller, and in an alloy it also counts how the atoms share the space.", "Our own script averages the atoms' charges, and gives any maximum of the density on a bond between two like atoms of a non-metal or metalloid to those atoms.", "The values leave out spin–orbit coupling.", "The remaining notes are on the crystal's structure and ground state.", "The gap in r²SCAN+rVV10 is typically 20 to 30% too narrow, by our tests.", "With spin–orbit coupling a gap in r²SCAN+rVV10 is usually too narrow, so it needn't be nearer the real one than the gap without."], "values": {"mean_charges_e": {"Ba": 1.42, "Sr": 1.51, "Pb": 0.97, "Se": -1.33}, "charges_of_unlike_sites_e": {"Se1": -1.37, "Se2": -1.29}, "mean_basin_volumes_Å3": {"Ba": 27.8, "Sr": 19.9, "Pb": 27.1, "Se": 39.9}}, "structure": {"cell": {"a": 7.825, "b": 4.528, "c": 7.853, "beta": 109.47}, "sites": [["Ba", "1a", 0, 0, 0], ["Ba", "1f", 0, 0.5, 0.5], ["Sr", "1e", 0.5, 0.5, 0], ["Pb", "1g", 0.5, 0, 0.5], ["Se", "2m", 0.264, 0, 0.7549], ["Se", "2n", 0.2637, 0.5, 0.2542]], "relaxed_in": "r²SCAN+rVV10", "starting_structure": "a calculated one from the Alexandria database"}, "ground_state": {"method": "r²SCAN+rVV10", "program": "our DFT code", "energy_above_hull_meV_per_atom": 18, "magnetic_order": "none"}, "run_times": {"this_property": ["Our DFT code, r²SCAN+rVV10 single point with Bader charges (8 atoms, 128 k-points): 37 s on 4 vCPUs (Intel Xeon)."]}}